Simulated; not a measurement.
{"formula": "SrSnSiS4", "space_group": "P2_1/m", "property": "Seebeck coefficient against doping and temperature", "of": {"carriers": "holes"}, "method": {"name": "Boltzmann equation at a constant relaxation time, on HSE06's bands with spin–orbit coupling, as our own script fitted them to its levels and r²SCAN's", "program": "The DFT code and BoltzTraP2 26.3.1", "known_error": "In our only tests with gaps over 1 eV in r²SCAN, on three oxides and TiCoSb, whose gaps reach 2.2 eV, it fell short of all 14 measured coefficients, typically by a third. Our checks add no k-points between the lines that a note describes, so a value can occasionally be off by several times what they show, above all where many bands cross near an edge, as in a supercell."}, "notes": ["Each mass is that of one parabolic band with as many holes and the same conductivity or Seebeck coefficient.", "The values without an axis are for grains of all orientations side by side. In so low a symmetry the axes are the conductivity's principal ones, which are found anew at each doping and temperature.", "While one sign of carrier conducts, the coefficient depends on how the relaxation time changes with energy, and not on its length. The second set of values has scattering in proportion to the density of states, which in doped crystals missed measurements by more, nearly always falling short, and sometimes had the wrong sign.", "The highest power factor is sought among the dopings of 10¹⁷ to 10²¹ per cm³ that give the coefficient the carriers' own sign, and leave the Fermi level within 0.5 eV of the gap.", "Doping only moves the Fermi level in the static crystal's bands, which is crude at 10²¹ per cm³. Phonon drag and polarons are left out, and whether the crystal can be so doped or so heated isn't calculated.", "The remaining notes are on the crystal's structure and ground state.", "The gap in r²SCAN is typically 20 to 30% too narrow, by our tests."], "values": {"net_doping_per_cm3": [1e+18, 1e+19, 1e+20, 1e+21], "seebeck_coefficient_microvolt_per_K": {"300 K": [532, 337, 160, 64], "600 K": [652, 454, 264, 116], "900 K": [723, 524, 330, 155]}, "seebeck_coefficient_with_scattering_by_density_of_states_microvolt_per_K": {"300 K": [468, 272, 97, -15], "600 K": [565, 367, 176, 20], "900 K": [632, 434, 238, 63]}, "seebeck_coefficient_by_axis_microvolt_per_K": {"best conducting": {"300 K": [539, 343, 168, 76], "600 K": [667, 470, 280, 130], "900 K": [736, 538, 343, 164]}, "second": {"300 K": [532, 336, 159, 51], "600 K": [641, 443, 252, 94], "900 K": [704, 506, 310, 131]}, "third": {"300 K": [516, 320, 140, 31], "600 K": [620, 422, 232, 95], "900 K": [706, 508, 315, 160]}}, "conductivity_over_relaxation_time_1e18_per_ohm_m_s": {"300 K": [0.032, 0.32, 3.0, 19], "600 K": [0.023, 0.23, 2.2, 15], "900 K": [0.016, 0.16, 1.6, 12]}, "conductivity_over_relaxation_time_by_axis_1e18_per_ohm_m_s": {"best conducting": {"300 K": [0.047, 0.47, 4.5, 33], "600 K": [0.037, 0.37, 3.6, 28], "900 K": [0.028, 0.28, 2.7, 23]}, "second": {"300 K": [0.032, 0.31, 2.9, 17], "600 K": [0.022, 0.22, 2.1, 13], "900 K": [0.014, 0.14, 1.4, 9.9]}, "third": {"300 K": [0.018, 0.18, 1.5, 5.8], "600 K": [0.011, 0.1, 0.95, 5.1], "900 K": [0.0065, 0.065, 0.61, 4.3]}}, "fermi_level_below_the_valence_band_top_eV": {"300 K": [-0.09, -0.03, 0.04, 0.18], "600 K": [-0.26, -0.14, -0.02, 0.15], "900 K": [-0.47, -0.29, -0.1, 0.1]}, "conductivity_mass_in_electron_masses": {"300 K": [0.87, 0.88, 0.95, 1.5], "600 K": [1.2, 1.2, 1.3, 1.8], "900 K": [1.7, 1.7, 1.8, 2.3]}, "seebeck_mass_in_electron_masses": {"300 K": [1.4, 1.4, 1.4, 2.2], "600 K": [1.7, 1.7, 1.8, 2.1], "900 K": [2.0, 2.0, 2.0, 2.1]}, "highest_power_factor_over_relaxation_time_1e10_W_per_m_K2_s": {"300 K": 7.9, "600 K": 21, "900 K": 30}, "doping_at_that_power_factor_per_cm3": {"300 K": 2e+20, "600 K": 6e+20, "900 K": 8e+20}, "seebeck_coefficient_at_that_power_factor_microvolt_per_K": {"300 K": 120, "600 K": 144, "900 K": 170}, "gap_of_these_bands_eV": 2.72}, "structure": {"cell": {"a": 6.546, "b": 6.534, "c": 8.404, "beta": 107.64}, "sites": [["Sr", "2e", 0.2242, 0.25, 0.0427], ["Sn", "2e", 0.2343, 0.25, 0.5496], ["Si", "2e", 0.7807, 0.25, 0.2152], ["S", "2e", 0.5725, 0.25, 0.3601], ["S", "2e", 0.6455, 0.25, 0.9542], ["S", "4f", -0.0033, -0.0004, 0.7177]], "relaxed_in": "r²SCAN", "starting_structure": "a calculated one from the Alexandria database"}, "ground_state": {"method": "r²SCAN", "program": "dft", "energy_above_hull_meV_per_atom": 44, "magnetic_order": "none"}, "notes_on_the_results": {"notes": ["The bands are r²SCAN's, corrected by a fit to HSE06's own levels at 38 k-points. Near the edges the fit misses a point that is left out of it by about 4 meV, on average.", "The bands have a gap of 2.72 eV, against a gap of 2.28 eV in r²SCAN with spin–orbit coupling.", "Within 0.3 eV of their top, the valence bands have maxima at a point near k = (0, 0.4, 0.5) (2 valleys) and at the zone-boundary point k = (0.5, 0.5, 0) (one valley, 0.17 eV lower). Here k is in the reciprocal axes of the conventional cell. Valleys with a barrier of under 15 meV between them count as one. Where two bands cross, the interpolation can make the crossing look like a valley.", "The sums count the calculated bands' states within 1.2 eV of the band edges, with BoltzTraP2's limit on the Fermi function's argument (fd._FD_XMAX) set to 60. For the second set, our script finds the mean squared velocity at each energy in bins of 0.005 meV, on up to eight randomly shifted k-meshes.", "BoltzTraP2 interpolated the bands from 4,146 k-points that symmetry leaves distinct, and misses further points near the edges by about 1 meV. The crystal's lattice planes lie up to 8.0 Å apart, so each k-point near a band edge was put on a line of 16 across the zone, at right angles to those planes. As a check, the sums were repeated with lines of half as many, and with a Fourier series that is smoother from one line to the next, each time with other random shifts. That changes the given tables of Seebeck coefficients and conductivities by 3% or less, with a coefficient's size taken as at least 86 μV/K and at most 500."]}, "run_times": {"this_property": ["r²SCAN+SOC single point with band energies, 9 runs (14 atoms, 30 k-points): from 13 s (bands at 6 k-points) to 78 s (bands at 106 k-points) on 16 vCPUs (Intel Xeon), summing to 5.7 min.", "Gaussian-process model of a hybrid's correction to the bands, 3 runs: 4 s each on 4 vCPUs (AMD EPYC), summing to 12 s.", "HSE06+SOC single point with band energies, 2 runs (14 atoms, 12 k-points, light settings): 3.2 min (bands at 14 k-points) and 3.8 min (bands at 18 k-points) on 16 vCPUs (Intel Xeon).", "r²SCAN+SOC single point with band energies, 28 runs (14 atoms, 30 k-points): from 92 s to 4.5 min (both of those: bands at 131 k-points) on 16 vCPUs (Intel Xeon), summing to 59 min.", "BoltzTraP2, band interpolation and Boltzmann transport (14 atoms, 12 bands, 4,146 irreducible k-points): 3.7 min on 16 vCPUs (AMD EPYC).", "BoltzTraP2, band interpolation and Boltzmann transport, 2 runs (14 atoms, 12 bands): 96 s (2,082 irreducible k-points) and 2.4 min (4,146 irreducible k-points) on 4 vCPUs.", "BoltzTraP2, band interpolation and search for valleys (14 atoms, 12 bands, 473 irreducible k-points): 16 s on 4 vCPUs (Intel Xeon).", "Together these used 20 vCPU-hours."]}}